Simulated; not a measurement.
{"formula": "VCrAlC", "space_group": "P-3m1", "property": "orbital make-up of the electronic states", "method": {"name": "r²SCAN, with Löwdin's projections of the states", "program": "our DFT code", "known_error": "In our tests on 61 crystals, our DFT code and VASP agreed within 0.05 eV on a centre and 1 point on a share nine times in ten, but another choice of orbitals often changes a share by 10 to 60% of itself, and typically moves a centre by 0.1 eV, or by 0.3 for an early metal's d and 0.7 for a metal's p."}, "notes": ["Our DFT code projects the states on free atoms' orbitals, made orthogonal by Löwdin's method, and our own script averages over energy, so counts and shares are approximate.", "A shell's centre is the mean energy of the middle 80% of its filled states, over all its element's atoms, and its marks are the means around their 10% and 90% points. Its count includes its share of the bonds, so a formally empty shell has one too.", "Energies are from the Fermi level, and states are counted down to −17 eV. A shell may have gaps between its marks, so its centre is a mean and needn't be a level. Weight in a distant band can pull a mark far out, and the centre too.", "Densities of states are of both spins, and are converged to about 5%, except beside narrow peaks and in dips. Those at the Fermi level are averaged over about 0.1 eV, so beside a steep edge they take in its tail.", "The rest of the states lies in shells that aren't named, such as most elements' outer s, or in no orbital, as between the atoms. Most metals' empty p shells aren't projected on, so their neighbours' counts and shares take in part of that weight.", "The remaining notes are on the crystal's structure and ground state.", "r²SCAN puts the magnetic metals Cr, Fe and Co too low in energy beside many of their compounds, so one that has been made can seem unstable, most of all where that element is among its competing phases.", "r²SCAN can give a metal moments that are too large, or that the real one lacks, and can choose the wrong order."], "caution": "The crystal's structure or ground state is in some doubt; see the notes after the results.", "values": {"filled_shells": {"V 3d": {"electrons_per_atom": 3.9, "centre_eV": -2.57, "lower_mark_eV": -6.3, "upper_mark_eV": -0.4}, "Cr 3d": {"electrons_per_atom": 5.1, "centre_eV": -2.58, "lower_mark_eV": -6.3, "upper_mark_eV": -0.5}, "Al 3p": {"electrons_per_atom": 2.3, "centre_eV": -3.56, "lower_mark_eV": -7.5, "upper_mark_eV": -1.4}, "C 2p": {"electrons_per_atom": 3.2, "centre_eV": -4.75, "lower_mark_eV": -6.4, "upper_mark_eV": -3.0}}, "states_at_the_fermi_level_per_eV_per_atom": 0.66, "mean_states_per_eV_per_atom_in_ranges_from_the_fermi_level": {"−1.5 to 0 eV": 0.55, "−0.3 to 0 eV": 0.59, "0 to 0.3 eV": 0.53, "0 to 1.5 eV": 0.67}, "shares_at_the_fermi_level_percent": {"Cr 3d": 44, "V 3d": 43, "Al 3p": 5, "C 2p": 4, "the rest": 4}, "states_at_the_fermi_level_per_eV_per_atom_of_its_element": {"V 3d": 1.14, "Cr 3d": 1.16, "Al 3p": 0.14, "C 2p": 0.095}}, "structure": {"cell": {"a": 2.867, "c": 13.026}, "sites": [["V", "2d", "1/3", "2/3", 0.0871], ["Cr", "2d", "1/3", "2/3", 0.4162], ["Al", "2d", "1/3", "2/3", 0.7464], ["C", "1a", 0, 0, 0], ["C", "1b", 0, 0, 0.5]], "relaxed_in": "r²SCAN", "starting_structure": "a calculated one from the Materials Project"}, "ground_state": {"method": "r²SCAN", "program": "our DFT code", "energy_above_hull_meV_per_atom": 75, "magnetic_order": "antiferromagnetic"}, "notes_on_the_results": {"notes": ["Within 1.5 eV of the Fermi level the density of states, per eV and atom and averaged over about 0.1 eV, is highest (0.88) at +0.65 eV. Within 1.5 eV of the Fermi level it is lowest (0.44) at +0.25 eV.", "The remaining notes are on the crystal's structure and ground state.", "In its magnetic order, a distortion strains the crystal by up to 0.4% and shifts atoms by up to 0.03 Å, which is averaged out in the structure that is given."]}, "run_times": {"this_property": ["Our DFT code, r²SCAN single point with density of states (16 atoms, 1,008 k-points, 7,406-point k-mesh for the density of states, spin-polarised): 4.3 min on 16 vCPUs (AMD EPYC)."]}}